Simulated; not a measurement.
{"formula": "(N2H6)(AsF3)F2", "space_group": "Ama2", "property": "electric field gradients and quadrupole couplings", "method": {"name": "r²SCAN+rVV10", "program": "dft", "known_error": "In our tests on 74 crystals, 83 quadrupole couplings of various elements lay typically 10% from the measured ones, and within 25% four times in five, though small ones can be far off."}, "notes": ["The gradients are for atoms at rest. Vzz is the tensor's principal value of largest size. A coupling is the size of eQVzz/h, for the isotope's tabulated quadrupole moment Q (Stone, IAEA, INDC(NDS)-0833, 2021). A site's number counts its element's sites in the structure's order.", "Our tests had no ²H, and no ¹⁴N in a molecule. Where water or a CH₃, NH₃ or NH₄ group turns, a measured coupling is an average, and can be far smaller.", "The remaining notes are on the crystal's structure and ground state.", "In a crystal of molecules, the gap in r²SCAN+rVV10 was typically 35 to 45% narrower than by G₀W₀ in our tests."], "structure": {"cell": {"a": 14.703, "b": 7.925, "c": 4.274}, "sites": [["As", "4b", 0.25, 0.2504, 0], ["N", "8c", 0.0489, 0.0046, 0.2285], ["H", "8c", 0.0675, 0.1328, 0.2291], ["H", "8c", 0.0714, 0.4415, 0.9327], ["H", "8c", 0.0726, 0.4415, 0.5265], ["F", "4b", 0.25, 0.4353, 0.7692], ["F", "8c", 0.0865, 0.3318, 0.2242], ["F", "8c", 0.1662, 0.1564, 0.7657]], "relaxed_in": "r²SCAN+rVV10", "starting_structure": "a measured one from the Crystallography Open Database"}, "values": {"sites": {"As": {"Vzz_1e21_V_per_m2": -27.1, "asymmetry": 0.07, "Vzz_axis": "along c", "isotope": "75As", "quadrupole_coupling_size_MHz": 204, "highest_NQR_line_MHz": 102}, "N": {"Vzz_1e21_V_per_m2": 8.75, "asymmetry": 0.07, "isotope": "14N", "quadrupole_coupling_size_MHz": 4.33, "highest_NQR_line_MHz": 3.32}, "H1": {"Vzz_1e21_V_per_m2": 2.04, "asymmetry": 0.15, "isotope": "2H", "quadrupole_coupling_size_MHz": 0.141, "highest_NQR_line_MHz": 0.111}, "H2": {"Vzz_1e21_V_per_m2": 1.86, "asymmetry": 0.13, "isotope": "2H", "quadrupole_coupling_size_MHz": 0.129, "highest_NQR_line_MHz": 0.101}, "H3": {"Vzz_1e21_V_per_m2": 1.93, "asymmetry": 0.12, "isotope": "2H", "quadrupole_coupling_size_MHz": 0.134, "highest_NQR_line_MHz": 0.104}, "F1": {"Vzz_1e21_V_per_m2": 16.0, "asymmetry": 0.15}, "F2": {"Vzz_1e21_V_per_m2": -2.24, "asymmetry": 0.35}, "F3": {"Vzz_1e21_V_per_m2": 15.8, "asymmetry": 0.13}}}, "ground_state": {"method": "r²SCAN+rVV10", "program": "dft", "energy_above_hull_meV_per_atom": 90, "magnetic_order": "none"}, "notes_on_the_results": {"notes": ["Among the atoms of As, Vzz lies along 2 different directions.", "By Löwdin's projections, As's p orbital along the axis of Vzz holds 0.78 electrons, and the two across it 0.47 each on average. These counts move charge from anions to cations, so they compare only between sites with like neighbours, and to about 0.03 electron. In our tests such counts followed large changes of a gradient, but not always those of about 10%.", "The remaining notes are on the crystal's structure and ground state.", "Its volume ends 10% smaller than in the measured structure from which it began. The calculation leaves out thermal and zero-point expansion.", "The crystal's relaxation began in space group Pnn2 with 56 atoms in the primitive cell, and ended within 0.03 Å of the higher symmetry of space group Ama2."]}, "run_times": {"this_property": ["r²SCAN+rVV10 single point with electric field gradients (28 atoms, 160 k-points): 16 s on 16 vCPUs (Intel Xeon).", "r²SCAN+rVV10 single point (28 atoms, 160 k-points): 26 s on 16 vCPUs (Intel Xeon).", "Together these used 11 vCPU-minutes."]}}